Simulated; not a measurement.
{"step": "Al(CH3)Cl* → Al(CH3)* + Cl*", "face": "NiAl(110)", "about": "Part of a network of reactions for the thermal atomic layer deposition of NiAl on itself. The slab was cut from the crystal at rev-vdW-DF2's lattice (a = 2.881 Å), and is 6.2 Å thick, with its lowest 50% of atoms held and Al and Ni outermost. In rev-vdW-DF2 it had the lowest surface energy of 8 endings of 5 low-index faces that aren't polar, each in its smallest cell, at chemical potentials midway between those of the film's equilibria with its two neighbouring solids. In rev-vdW-DF2's tests of this slab with Cl, CO and an adatom, a finer k-mesh than the energies' moved an energy of adsorption by up to 0.02 eV (1.2%), a wider cell (where the site was the same) by 0.01 eV (1.1%), and more held layers by 0.04 eV (2.9%), where the percentages are of those energies' mean size.", "method": "Plane-wave PAW DFT in our DFT code. rev-vdW-DF2 made the structures and vibrations, from starts that learned potentials proposed, and r²SCAN+rVV10, optB88-vdW and RPBE are single points on those structures. optB88-vdW is close kin to rev-vdW-DF2, so their agreement shows little, and RPBE has no dispersion, so it binds large fragments too weakly. A star marks what is adsorbed. Each fragment is alone in its cell on a clean face, where a film that grows is crowded and rough. Energies are electronic, with no zero-point energy unless they say so. The slab is Al32Ni32, with its lowest 32 atoms held, in a cell of 0.94 nm² by 22.5 Å, with a dipole correction. Its k-mesh is 2×2 shifted for structures and 3×3 for energies, which are extrapolated from a Gaussian smearing of 0.2 eV. Each energy had a search for lower electronic states. rev-vdW-DF2's also tested for a magnet, and the other methods have spin only where it found one. Wavenumbers are with the slab held still, so by the reduced mass the stretch of a bond to one of its atoms is too low, by up to about half where that atom is much the lighter. Reactants and products are each at their lowest found, and apart, from runs that aren't among those timed here. Atoms count as bonded within 1.22 times the sum of their covalent radii plus 0.1 Å, and hollows of different stacking aren't told apart.", "search": "The learned potential PET-MAD began 18 scans and 40 guesses with the bonds half made, and refined the lowest, which it also tried at 24 other places. Another learned potential climbed from 32 copies of the lowest tops. DFT tried 2 of the lowest paths, and a lower one may exist. Moves between sites and conformers are taken to be faster than the step. One calculator jumped between all these structures, which is the likely cause of any warning on its trajectory's energy.", "known_errors": ["Against 15 barriers of small molecules on Ru, Rh, Ir and NiAl, derived from measurements (three are those of functionals that match molecular beams, one of them RPBE), the mean absolute error was 0.41 eV (46% of the mean size) in rev-vdW-DF2, 0.50 (55%) in r²SCAN+rVV10, 0.35 (39%) in optB88-vdW and 0.16 (18%) in RPBE. On average rev-vdW-DF2 put the 7 from the gas 0.56 eV (77%) too low, the 5 splittings on the surface 0.29 eV (31%) too low and the 3 recombinations 0.28 eV (22%) too high. In rev-vdW-DF2, 29 differences between them of over 0.2 eV (0.87 on average) were 58% off, and 86% had the right sign. So rev-vdW-DF2 missed our pass mark (0.2 eV and 25%, with differences under 50% off and 85% right in sign). RPBE met it. Trends between faces are barely tested. No measured case had a halogen, a precursor or a large ligand, or was on Mo or a silicide.", "In all 26 whole reactions that were checked against tabulated enthalpies (of metal halides, carbonyls and RuO₄), all four methods put the way from the gaseous precursor to the film too far uphill, by a mean 1.6 to 1.9 eV a molecule (47% to 57% of the mean size). Their spread doesn't show this error, and how it's shared among the steps is unknown.", "A random 162 steps were searched again on PET-MAD alone, about three times as hard and from another seed. In rev-vdW-DF2 its top was over 0.1 eV lower (about 14% of a typical barrier) in 24, and that much higher in 11. Only 10 of the lower ones were converged saddles that lead to the products, and those were at most 0.5 eV lower.", "As a test of the program alone, VASP made r²SCAN+rVV10 single points on the same structures for 1099 steps of smaller fragments without spin. Its barriers differed from our DFT code's by a mean 0.004 eV (0.6% of their mean size), and by at most 0.03."], "outcome": "In DFT a rough band between a minimum of the reactants and one of the products showed no saddle above both, so the top is the highest minimum on it.", "top_above_the_reactants_eV": {"rev-vdW-DF2": 0.4, "r²SCAN+rVV10": 0.34, "optB88-vdW": 0.44, "RPBE": 0.51, "range": "0.17 eV, 40% of their mean size (0.10 eV without RPBE)"}, "reaction_energy_eV": {"rev-vdW-DF2": 0.4, "r²SCAN+rVV10": 0.31, "optB88-vdW": 0.45, "RPBE": 0.49, "range": "0.18 eV, 44% of their mean size (0.14 eV without RPBE)", "signs": "agree"}, "rates": {"about": "By transition-state theory, at kT/h over the highest in free energy of the top and the two sides, with no tunnelling, diffusion or count of equivalent paths. Where two fragments meet, a constant is per site, and is to be multiplied by both coverages. The adsorbate's atoms vibrate harmonically on a rigid slab, with imaginary modes and those under 50 cm⁻¹ raised to that, which understates the entropy of what is loosely bound.", "°C": [200, 300, 400], "forward": {"rev-vdW-DF2_zero_point_change_to_the_top_eV": -0.01, "rev-vdW-DF2_prefactor_over_the_top_at_300_°C_per_s": "4.0e+13", "log10_rate_constant_per_s": {"rev-vdW-DF2": [9.0, 9.8, 10.4], "r²SCAN+rVV10": [9.9, 10.6, 11.1], "optB88-vdW": [8.4, 9.3, 10.0], "RPBE": [8.0, 9.0, 9.7], "range": [1.9, 1.6, 1.4], "range_without_RPBE": [1.5, 1.3, 1.1]}}, "backward": "In every method its free energy only falls, so it's at the theory's ceiling of kT/h, about 1e13 per s."}, "in_rev-vdW-DF2": {"apart": {"Al(CH3)Cl*": "Al to 2 Al and 2 Ni; Cl to 1 Al", "Al(CH3)*": "Al to 2 Al and 2 Ni", "Cl*": "Cl to 1 Al and 2 Ni"}, "along_the_path": {"before": {"eV_against_the_top_on_the_structures_mesh": -0.43, "parting_Al1–Cl6_Å": 2.27, "bonded": "Al to 2 Al and 2 Ni; Cl to 1 Al"}, "top": {"eV_against_the_top_on_the_structures_mesh": 0.0, "parting_Al1–Cl6_Å": 3.43, "bonded": "Al to 2 Al and 2 Ni; Cl to 1 Al and 2 Ni"}, "after": {"eV_against_the_top_on_the_structures_mesh": 0.0, "parting_Al1–Cl6_Å": 3.43, "bonded": "Al to 2 Al and 2 Ni; Cl to 1 Al and 2 Ni"}}, "at_the_top": {"bonds_to_the_slab_Å": {"Al1–Ni(s)": [2.38, 2.38], "Al1–Al(s)": [2.78, 2.8], "Cl6–Al(s)": [2.34], "Cl6–Ni(s)": [2.6, 2.62]}, "own_bonds_Å": {"Al1–C2": 1.95, "C2–H3": 1.1, "C2–H4": 1.1, "C2–H5": 1.1}, "bader_charge_e": 0.18, "bader_charges_e": {"Al1": 1.59, "C2": -0.74, "H3": 0.02, "H4": 0.02, "H5": 0.01, "Cl6": -0.72}, "work_function_eV": {"clean": 4.89, "with_it": 4.59}, "d_band_centre_of_the_bonded_atoms_when_clean_eV": -1.53, "largest_move_of_a_slab_atom_Å": 0.11, "wavenumbers_cm-1": "44i 51 57 67 78 141 156 211 237 627 629 648 1165 1390 1392 2945 3024 3027", "structure_Å": "Al1 0.00 0.00 1.80; C2 -0.02 0.02 3.75; H3 0.05 1.05 4.13; H4 -0.96 -0.42 4.13; H5 0.82 -0.56 4.16; Cl6 -2.81 1.97 1.84; Al(s) -1.70 1.20 -0.08; Al(s) 1.71 -1.21 -0.04; Ni(s) 0.79 1.17 -0.12; Ni(s) -0.84 -1.13 -0.12; Ni(s) -4.26 1.17 -0.17; Ni(s) -2.52 3.63 -0.17"}}, "run_times": ["a search for a fragment's poses with the learned potential PET-MAD (70 atoms): 446 s on 16 vCPUs (AMD EPYC).", "a search for a step's saddles with the learned potential PET-MAD (70 atoms): 506 s on 16 vCPUs (AMD EPYC).", "rev-vdW-DF2 search for a saddle and its ends in our DFT code, with the learned potential PET-MAD choosing the steps, 2 runs (70 atoms): 108 to 1,397 s each on 16 vCPUs (AMD EPYC).", "rev-vdW-DF2 relaxation of a slab in our DFT code (64 atoms): 23 s on 16 vCPUs (AMD EPYC).", "rev-vdW-DF2 single point on a slab in our DFT code, with a search for lower electronic states, 3 runs (64 to 70 atoms): 11 to 258 s each on 16 vCPUs (AMD EPYC).", "r²SCAN+rVV10 single point on a slab in our DFT code, with a search for lower electronic states, 2 runs (64 to 70 atoms): 71 to 123 s each on 16 vCPUs (AMD EPYC).", "optB88-vdW single point on a slab in our DFT code, with a search for lower electronic states, 2 runs (64 to 70 atoms): 18 to 53 s each on 16 vCPUs (AMD EPYC).", "RPBE single point on a slab in our DFT code, with a search for lower electronic states, 2 runs (64 to 70 atoms): 17 to 33 s each on 16 vCPUs (AMD EPYC).", "searches for saddles and their ends with a learned potential, and not DFT (70 atoms): 22 s on one shared H100.", "rev-vdW-DF2 force constants of an adsorbate by finite differences in our DFT code (70 atoms): 437 s on 16 vCPUs (AMD EPYC)."]}